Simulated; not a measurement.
{"formula": "RhZnAl3", "space_group": "P2_1/c", "property": "plasma frequency and Fermi velocity", "method": {"name": "r²SCAN", "program": "The DFT code and BoltzTraP2 26.3.1", "known_error": "In our tests on 28 metals, its plasma frequencies missed the measured ones by 13% in the median and were mostly too high, most of all in the magnets Fe and FeSn, at 1.7 and 2.6 times the measured."}, "notes": ["BoltzTraP2 interpolated the bands from 3910 irreducible k-points. The sums over the Fermi surface are at 300 K, without spin–orbit coupling. The plasma frequency is Drude's, unscreened. All electrons are taken to have one mean free path λ, which isn't calculated. Correlations that make electrons heavier are left out."], "caution": "Some of these results are doubtful; see the notes after them.", "values": {"plasma_frequency_eV": 0.55, "rms_fermi_velocity_1e5_m_per_s": 2.81, "resistivity_times_mean_free_path_1e-16_ohm_m2": 497, "lowest_plasma_frequency_eV": 0.26, "highest_plasma_frequency_eV": 0.78, "resistivity_times_mean_free_path_along_best_axis_1e-16_ohm_m2": 269, "resistivity_times_mean_free_path_along_worst_axis_1e-16_ohm_m2": null}, "structure": {"cell": {"a": 4.951, "b": 6.839, "c": 8.83, "beta": 90.74}, "sites": [["Rh", "4e", 0.2324, 0.1504, 0.1893], ["Zn", "4e", 0.4897, 0.6722, 0.5726], ["Al", "4e", 0.0163, 0.1747, 0.9242], ["Al", "4e", 0.2481, 0.653, 0.8516], ["Al", "4e", 0.2606, 0.5172, 0.1895]], "relaxed_in": "r²SCAN", "starting_structure": "a calculated one from the Alexandria database"}, "ground_state": {"method": "r²SCAN", "program": "dft", "energy_above_hull_meV_per_atom": 63, "magnetic_order": "none"}, "notes_on_the_results": {"notes": ["The plasma frequency is 0.78 eV along b, 0.48 along a and 0.26 along c, with a root mean square of 0.55. On their own k-mesh, these sums have 0.022 states per eV and atom at the Fermi level.", "The resistivity times λ is 269 × 10⁻¹⁶ Ω m² along b, 569 at 2° from the normal to the bc plane and 1800 at 2° from c, with a harmonic mean of 497. A product of over 999 isn't given as a value, since it is only rough, and the k-mesh's noise can make it far too low.", "In this method it has few carriers, whose number rests on a slight overlap of the bands, so these figures are only rough.", "The remaining notes are on the crystal's structure and ground state.", "The ground state's bands, in r²SCAN, touch or overlap only slightly, and that functional can close a real gap."]}, "run_times": {"this_property": ["r²SCAN single point with band energies, 13 runs (20 atoms, 144 k-points): from 16 s (bands at 78 k-points) to 55 s (bands at 977 k-points) on 16 vCPUs (AMD EPYC), summing to 6.8 min.", "BoltzTraP2, band interpolation and Boltzmann transport, 4 runs (20 atoms, 4 bands): from 4 s (78 irreducible k-points) to 12 s (1,433 irreducible k-points) on 4 vCPUs (AMD EPYC), summing to 24 s.", "BoltzTraP2, band interpolation and Boltzmann transport (20 atoms, 4 bands, 3,910 irreducible k-points): 46 s on 32 vCPUs (AMD EPYC).", "Together these used 2.2 vCPU-hours."]}}